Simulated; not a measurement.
{"formula": "C10H22CoN4O16P4", "space_group": "P-1", "property": "band gap", "method": {"name": "HSE06, without phonons or spin–orbit coupling", "program": "dft", "known_error": "In our tests on 44 magnetic insulators of 3d metals, HSE06 missed the measured gap, mostly an edge of absorption, by 0.7 eV on average, and was usually too wide."}, "notes": ["The least direct gap is taken within one spin.", "Excitations within a partly filled d shell can absorb light far below this gap.", "Coordinates of k are in the reciprocal axes of the conventional cell.", "The remaining notes are on the crystal's structure and ground state.", "r²SCAN+U+rVV10 can choose the wrong magnetic order, or give one to a crystal that really has none."], "caution": "The crystal's structure or ground state is in some doubt; see the notes after the results.", "structure": {"cell": {"a": 7.212, "b": 8.509, "c": 9.506, "alpha": 105.54, "beta": 109.97, "gamma": 97.39}, "sites": [["N", "2i", 0.1518, 0.9159, 0.411], ["N", "2i", 0.2478, 0.8458, 0.6217], ["H", "2i", 0.008, 0.626, 0.5419], ["H", "2i", 0.0167, 0.6818, 0.9828], ["H", "2i", 0.1104, 0.2904, 0.7334], ["H", "2i", 0.1502, 0.9848, 0.3352], ["H", "2i", 0.2491, 0.7642, 0.0344], ["H", "2i", 0.2665, 0.8195, 0.834], ["H", "2i", 0.3206, 0.5399, 0.3856], ["H", "2i", 0.3515, 0.5344, 0.0339], ["H", "2i", 0.3907, 0.4542, 0.6428], ["H", "2i", 0.416, 0.071, 0.6162], ["H", "2i", 0.4762, 0.9618, 0.8447], ["Co", "1a", 0, 0, 0], ["C", "2i", 0.0147, 0.7706, 0.3795], ["C", "2i", 0.074, 0.7269, 0.5128], ["C", "2i", 0.2917, 0.9601, 0.5579], ["C", "2i", 0.3701, 0.8394, 0.7763], ["C", "2i", 0.4845, 0.6992, 0.7707], ["P", "2i", 0.3424, 0.2829, 0.333], ["P", "2i", 0.3748, 0.2738, 0.0169], ["O", "2i", 0.1161, 0.788, 0.0242], ["O", "2i", 0.186, 0.1172, 0.2409], ["O", "2i", 0.2185, 0.1091, 0.9383], ["O", "2i", 0.2269, 0.4272, 0.3182], ["O", "2i", 0.2635, 0.4214, 0.0161], ["O", "2i", 0.3381, 0.5415, 0.6971], ["O", "2i", 0.4664, 0.3079, 0.505], ["O", "2i", 0.4698, 0.7078, 0.0558]], "relaxed_in": "r²SCAN+U+rVV10 (U = 2.3 eV on Co)", "starting_structure": "a measured one from the Crystallography Open Database"}, "values": {"band_gap_eV": 5.08, "gap_type": "indirect, but nearly direct", "valence_top_at": "zone-boundary point k = (0.5, 0.5, −0.5)", "conduction_bottom_at": "zone-boundary point k = (0, 0.5, 0)", "least_direct_gap_eV": 5.09, "least_direct_gap_at": "zone-boundary point k = (0, 0, 0.5)", "sizes_of_the_largest_moments_within_atomic_spheres_μB": {"Co": 2.65}}, "ground_state": {"method": "r²SCAN+U+rVV10", "program": "dft", "energy_above_hull_meV_per_atom": 194, "band_gap_eV": 3.98, "magnetic_order": "ferromagnetic", "kind_of_order_is_decided_in_this_method": false}, "notes_on_the_results": {"notes": ["Both edges belong to the minority spin.", "The remaining notes are on the crystal's structure and ground state.", "The magnetic order is undecided, since the lowest states are too close to rank with confidence. The spins lie 7.2 Å or more apart and hardly couple, so they would be paramagnetic at all but the lowest temperatures."]}, "run_times": {"this_property": ["HSE06 single point with band energies (57 atoms, 12 k-points, bands at 7 k-points, spin-polarised): 61 s on 16 vCPUs (AMD EPYC)."]}}